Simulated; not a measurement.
{"formula": "InSbSe", "space_group": "Pm", "property": "point defect", "of": {"defect": "Se vacancy", "site": ["Se", "1b", 0.0806, 0.5, 0.8069]}, "method": {"name": "DD-RSH-CAM supercell at one k-point, with the atoms held where r²SCAN+rVV10 left them after a search in PBEsol, and corrected for its size", "program": "VASP 6.6.1, with our DFT code for the band gap and the permittivities, and pydefect 0.10.1 for the correction", "known_error": "Seven anion vacancies' levels were 0.2 eV from measured ones on average."}, "notes": ["Charges from +2 to −2 were calculated, in a supercell of 48 atoms whose images lie 11.8 Å apart. There, at one mean-value k-point, away from Γ, VASP relaxed 16 defect structures with PBEsol, and then, with r²SCAN+rVV10, the best at each charge that the defect held. A relaxation stops, often at its first step in the second functional, once it is predicted to gain under 4 meV more in the first or 8 meV in the second, and that gain is counted. One that runs out of steps may have up to 50 meV left. The size correction (after Kumagai and Oba) uses a static permittivity of 8.3 to 11.6 by axis. Of two sites it is on the one that is lowest at a charge of 0, by 0.16 eV in PBEsol. Its other charges were started only there, and on another site its levels may differ.", "The remaining notes are on the crystal's structure and ground state.", "Without spin–orbit coupling, a narrow gap in r²SCAN+rVV10 of a compound of Sb, Te, Hg or Tl can be too wide as well as too narrow."], "caution": "Some of these results are doubtful; see the notes after them.", "values": {"host_band_gap_eV": 1.6, "stable_charges": [2, 0, -1], "further_charges_may_be_stable": true, "transition_levels": [{"charges": "+2/0", "above_valence_band_eV": 0.0, "below_conduction_band_eV": 1.6}, {"charges": "0/-1", "above_valence_band_eV": 1.44, "below_conduction_band_eV": 0.16}]}, "structure": {"cell": {"a": 6.799, "b": 4.072, "c": 7.56, "beta": 106.9}, "sites": [["In", "1a", 0, 0, 0], ["In", "1b", 0.4662, 0.5, 0.0224], ["Sb", "1a", 0.2002, 0, 0.3854], ["Sb", "1b", 0.4986, 0.5, 0.401], ["Se", "1a", 0.5966, 0, 0.864], ["Se", "1b", 0.0806, 0.5, 0.8069]], "relaxed_in": "r²SCAN+rVV10", "starting_structure": "a calculated one from the Alexandria database"}, "ground_state": {"method": "r²SCAN+rVV10", "program": "our DFT code", "energy_above_hull_meV_per_atom": 29, "magnetic_order": "none"}, "notes_on_the_results": {"notes": ["VASP then ran DD-RSH-CAM on five of the defect's structures and on the perfect cell, with the atoms held. Those are the states that were stable in r²SCAN or might become so, and the hybrid hasn't tested any other charge. The valence-band top is the perfect cell's highest level, moved by r²SCAN's step from its k-point to the true top, and the gap of 1.6 eV is DD-RSH-CAM's by our DFT code. These values leave out spin–orbit coupling, which narrows the ground state's gap by 0.03 eV. DD-RSH-CAM's share of exact exchange falls from 100% at short range to 13% at long range, which is the inverse of the crystal's electronic permittivity, and is half way between at 0.4 Å.", "As the Fermi level rises through the gap, the defect's charge goes from +2 to 0, then −1. (+2/0) lies 0.00 eV above the valence-band top and 1.60 eV below the conduction-band bottom. It takes more than one electron at once, but there the charge +1 lies 0.06 eV higher, so near that a negative U isn't shown. (0/−1) lies 1.44 eV above the valence-band top and 0.16 eV below the conduction-band bottom.", "Counting from the valence-band top, the study from r²SCAN+rVV10's energies, in HSE06's gap of 1.4 eV, has (0/−1) at 1.14 eV. That puts (0/−1) 0.22 eV below HSE06's conduction-band bottom.", "At a charge of 0, its 3 nearest In (at first 2.65 Å away) move about 0.25 Å inwards. At a charge of −1, with one unpaired electron and 63% of the atoms' spin on two In and two Sb, its 3 nearest In (at first 2.65 Å away) move by 0.2 to 0.4 Å inwards. At a charge of +2, its 3 nearest In (at first 2.65 Å away) move about 0.55 Å outwards.", "That near the valence-band top, and at so high a charge, (+2/0) may not lie in the gap at all, given the error of the correction for the cell's size."]}, "run_times": {"this_property": ["Our DFT code, r²SCAN DFPT permittivity and Born charges with their ground state (6 atoms, 120 k-points, further k-points of its own for the field's response): 9.0 min on 4 vCPUs (Intel Xeon Platinum 8259CL).", "Our DFT code, RPA@r²SCAN dielectric matrix at one q-point with its ground state (6 atoms, 2 k-points, 836 empty bands, 150 eV screening cutoff): 13 s on 16 vCPUs (AMD EPYC).", "Our DFT code, DD-RSH-CAM single point (6 atoms, 80 k-points): 1.8 min on 16 vCPUs (Intel Xeon).", "Our DFT code, DD-RSH-CAM's screened stand-in single point with band energies (6 atoms, 80 k-points, bands at 4 k-points): 3.0 min on 16 vCPUs (AMD EPYC).", "Our DFT code, r²SCAN single point, 2 runs (6 atoms): 9 s (50 k-points) and 12 s (200 k-points) on 4 vCPUs (AMD EPYC).", "Our DFT code, r²SCAN single point with band energies, 3 runs (6 atoms): from 7 s (96 k-points, bands at 4 k-points) to 22 s (50 k-points, bands at 103 k-points) on 4 vCPUs (AMD EPYC), summing to 37 s.", "Our DFT code, HSE06 single point with band energies (6 atoms, 80 k-points, bands at 5 k-points): 2.5 min on 16 vCPUs (Intel Xeon).", "Our DFT code, r²SCAN DFPT Γ-point phonons, permittivity and Born charges with their ground state (6 atoms, 120 k-points, further k-points of its own for the field's response): 2.1 min on 16 vCPUs (AMD EPYC).", "pydefect, finite-size charge corrections, 20 runs: 2 to 4 s each on 4 vCPUs, summing to 57 s.", "Its runs, timed or not, include those on the perfect crystal, and the semilocal search for the defect's structures."]}}